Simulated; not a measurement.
{"material": "amorphous SiO₂/largely crystalline HfO₂ with an oxide layer of 75% P and 25% Ba", "family": "dipole layers between amorphous silica and largely crystalline hafnia", "design": {"dopant": "P", "codopant": "Ba", "share": 25}, "added_cations_1e14_per_cm2": {"Ba": 1.81, "P": 5.44}, "method": "Learned potentials made this structure. NEP89 quenched the two films, and PET-MAD relaxed them, and then, with every mass set to 25 u, melted the middle of the stack at 5000 K, held it at 3200 K for 4.5 ps, cooled it to 1400 K in 9 ps and then to 100 K, and relaxed it. r²SCAN at 500 eV (PAW, Γ point, dipole correction) then relaxed it for up to 12 steps, towards 0.12 eV/Å. Atoms tagged 0 stayed where the potentials put them, and those tagged 2 moved as one body. The undoped stacks' and crystalline oxides' values were calculated beforehand in the DFT code, with the same PAW files. A threshold shift is the vacuum step of a blank, which is the same stack with a layer of HfO₂, less this stack's. In trials with P alone, no chain of bonds joined the silica to the hafnia in 3 of 16 cells. The shift of such a cell is that of two separate faces with the oxide between them, and not of a bonded gate stack.", "check_against_measurements": "This method missed its check: for six elements, differences between mean shifts were 0.32 V off, where 0.25 was allowed and predicting no change gives 0.44. That supports a large change's direction, and not its size. The other quantities are unchecked. No measured shift was compared for Ba. No measured shift was compared for P.", "limits": "There is no silicon channel, gate metal or fixed charge, and the layer was put at the interface by hand. The potentials have no explicit long-range electrostatics. PET-MAD's energies favour large dipoles more than r²SCAN's do, so it probably exaggerates differences between layers. The slab's free faces can set its gap. The melt's height is fixed by an assumed volume for each oxide, which the added thickness mostly repeats.", "note": "This is one small glass. Its step scatters from glass to glass by 0.6 to 1.2 V, depending on the layer, so only the mean of many is a prediction. A state's shares are as the DFT code divides it among the atoms, and another division would give other shares.", "zero_of_the_shifts": "The blank only adds HfO₂ to HfO₂, which should shift nothing, yet its vacuum step lies 0.26 ± 0.05 V from that of the stack with no layer, for an unknown cause. So the zero of these shifts is unsure by about that much, and those from the blank were mostly more negative than the measured ones.", "threshold_shift_of_all_cells_V": {"mean": -0.817, "standard_error": 0.097, "cells": 127, "mean_from_the_stack_with_no_layer": -0.553}, "r2SCAN": {"vacuum_step_hafnia_less_silica_eV": -2.316, "slab_gap_eV": 2.849, "highest_filled_state_shares": {"Si": 0.04, "O": 0.94, "Hf": 0.0, "P": 0.0, "Ba": 0.02}, "lowest_empty_state_shares": {"Si": 0.0, "O": 0.39, "Hf": 0.61, "P": 0.0, "Ba": 0.0}, "threshold_shift_V": 0.836, "largest_force_left_eV_per_angstrom": 0.082, "dopants": {"Ba": {"effective_coordination_number": 4.18, "oxygen_bond_angstrom": 2.623, "share_of_its_oxygens_on_Si": 0.4, "share_of_its_oxygens_on_Hf": 0.4}, "P": {"effective_coordination_number": 3.9, "oxygen_bond_angstrom": 1.537, "share_of_its_oxygens_on_Si": 0.13, "share_of_its_oxygens_on_Hf": 0.74}}, "Si_O_Si_bridges": 45, "oxygens_on_one_Si": 6, "O_O_bonds": 0}, "structure_from_the_learned_potentials": {"cell_angstrom": [10.5, 10.5, 30.0], "elements": "Si O Si O O O O O O Si O O Si O O O Si O O O Si O O O Si O O O O O Si O Si Si Si Si Si Si O O O O O Si Si O O O Si O O Si O Si Si O O Si O Si O O O O Si O O O O O Si O O Hf O O O O O O O O Hf Hf O Hf O O Hf O O O O O O O O O Hf Hf Hf Hf Hf Hf Hf O Hf O O O O O Hf Hf Hf Hf O O O Hf O O O Hf O O O Hf O O O O O Hf Hf O O O O Hf O Hf O O P O P O O O P O O O O Ba O Ba O P O O P O O O P O O", "tags": "0010100110000100011111110000010100001110001101101101011001100100011011102112212211121121212121122212121112211112112122112222112222121221121212211111111111111111111111111", "positions_angstrom": [[4.132, 8.754, 5.79], [2.688, 8.373, 5.089], [9.696, 9.154, 12.19], [7.721, 10.191, 6.152], [10.464, 8.072, 11.329], [3.812, 10.216, 6.398], [1.936, 1.716, 5.909], [3.985, 3.032, 9.967], [5.808, 8.498, 10.549], [5.612, 3.394, 6.502], [0.353, 2.418, 7.999], [10.269, 0.332, 6.505], [8.254, 7.881, 8.326], [9.448, 2.561, 10.192], [8.756, 3.938, 7.761], [3.432, 5.638, 8.209], [9.342, 2.672, 8.592], [2.05, 1.454, 10.656], [4.286, 10.394, 16.147], [6.386, 3.101, 10.693], [4.936, 7.061, 10.567], [5.399, 5.53, 10.039], [8.047, 1.868, 12.229], [1.149, 6.53, 9.64], [0.407, 1.832, 6.46], [3.043, 1.366, 8.178], [9.001, 9.326, 8.309], [4.945, 4.82, 6.079], [0.233, 7.231, 5.41], [2.247, 0.139, 12.86], [9.237, 6.753, 5.849], [3.594, 7.577, 9.815], [8.638, 3.799, 6.134], [2.546, 6.866, 8.834], [3.883, 5.871, 6.654], [1.753, 7.31, 5.936], [1.721, 9.322, 13.591], [6.738, 1.628, 11.306], [4.237, 0.163, 9.99], [9.83, 2.774, 5.633], [2.514, 5.866, 5.758], [5.71, 3.415, 8.107], [0.244, 1.995, 12.461], [1.884, 1.654, 12.275], [7.04, 8.724, 5.932], [10.046, 5.446, 11.386], [3.415, 2.776, 18.747], [8.46, 1.379, 8.114], [5.356, 3.86, 9.669], [9.556, 10.499, 11.324], [4.424, 7.41, 6.679], [10.176, 6.702, 10.454], [5.634, 8.903, 5.128], [3.866, 7.348, 13.475], [9.486, 1.619, 11.52], [9.16, 6.843, 7.472], [8.917, 5.226, 5.421], [3.36, 1.531, 9.729], [8.671, 7.198, 9.767], [3.354, 1.25, 6.61], [6.888, 8.104, 7.454], [0.117, 9.351, 13.539], [7.098, 3.296, 5.837], [4.581, 2.198, 6.098], [8.854, 0.055, 7.264], [5.668, 0.596, 12.069], [6.882, 0.492, 10.076], [1.863, 7.658, 7.556], [4.112, 6.198, 14.557], [4.618, 6.898, 12.142], [5.601, 10.137, 10.671], [8.114, 7.74, 5.186], [9.184, 1.603, 24.857], [8.332, 4.885, 17.488], [0.116, 5.384, 21.266], [6.375, 1.6, 24.907], [9.185, 5.105, 24.855], [3.278, 8.61, 21.176], [1.445, 3.351, 23.096], [3.94, 8.601, 24.858], [6.214, 7.846, 17.508], [2.684, 5.244, 21.271], [8.772, 10.472, 20.477], [10.479, 10.35, 24.484], [1.126, 2.039, 17.838], [3.418, 3.385, 20.765], [3.935, 1.608, 24.853], [7.998, 4.855, 21.254], [7.813, 1.602, 23.384], [2.608, 1.438, 21.252], [3.976, 6.85, 22.898], [10.495, 10.11, 19.547], [9.191, 8.603, 24.858], [6.503, 5.226, 16.687], [5.064, 4.742, 20.599], [3.932, 5.105, 24.859], [6.374, 5.101, 24.908], [3.97, 3.358, 22.898], [5.525, 6.712, 15.966], [5.229, 6.852, 24.484], [4.414, 1.007, 17.794], [2.564, 5.103, 23.382], [6.51, 3.338, 20.817], [9.142, 6.738, 20.689], [4.108, 6.771, 20.673], [6.695, 3.352, 23.094], [10.482, 6.852, 24.48], [8.418, 9.148, 15.335], [8.408, 2.888, 16.886], [5.005, 2.047, 20.802], [1.335, 3.404, 20.138], [9.221, 3.35, 22.901], [1.287, 5.531, 19.459], [1.197, 1.215, 19.693], [7.812, 5.102, 23.384], [4.045, 10.426, 20.679], [9.224, 10.35, 22.9], [1.126, 5.102, 24.905], [7.816, 9.071, 18.95], [9.824, 3.608, 20.861], [1.125, 1.601, 24.911], [6.382, 8.603, 24.91], [6.699, 10.351, 23.092], [5.225, 3.352, 24.482], [2.166, 9.437, 15.216], [2.848, 0.152, 19.02], [6.7, 6.853, 23.097], [5.232, 10.35, 24.482], [1.448, 10.352, 23.096], [3.975, 10.348, 22.901], [8.395, 8.577, 21.306], [9.225, 6.853, 22.898], [9.025, 6.815, 16.878], [2.568, 8.603, 23.384], [2.561, 1.602, 23.385], [7.704, 1.704, 21.268], [10.152, 1.611, 20.916], [1.451, 6.854, 23.09], [2.982, 6.534, 19.138], [10.475, 3.35, 24.484], [5.335, 10.494, 19.216], [7.817, 8.602, 23.385], [1.132, 8.6, 24.907], [0.086, 7.14, 19.408], [3.666, 9.133, 15.603], [6.726, 7.448, 14.509], [8.089, 8.125, 14.32], [7.203, 3.345, 18.908], [8.337, 1.081, 18.649], [0.744, 6.89, 15.624], [7.565, 2.145, 17.908], [2.607, 2.876, 12.915], [3.152, 2.435, 16.438], [5.774, 7.798, 19.982], [8.239, 8.636, 12.844], [10.248, 9.175, 17.197], [1.856, 4.456, 17.63], [1.026, 4.743, 13.243], [9.661, 4.552, 19.019], [9.862, 6.351, 15.663], [3.8, 7.956, 16.522], [7.704, 6.55, 19.104], [6.868, 7.88, 18.882], [6.237, 1.705, 17.301], [9.645, 4.837, 15.711], [4.385, 8.782, 14.239], [2.315, 3.016, 17.55], [9.111, 6.88, 14.333], [2.343, 7.867, 13.118]]}, "structure_after_r2SCAN": {"cell_angstrom": [10.5, 10.5, 30.0], "elements": "Si O Si O O O O O O Si O O Si O O O Si O O O Si O O O Si O O O O O Si O Si Si Si Si Si Si O O O O O Si Si O O O Si O O Si O Si Si O O Si O Si O O O O Si O O O O O Si O O Hf O O O O O O O O Hf Hf O Hf O O Hf O O O O O O O O O Hf Hf Hf Hf Hf Hf Hf O Hf O O O O O Hf Hf Hf Hf O O O Hf O O O Hf O O O Hf O O O O O Hf Hf O O O O Hf O Hf O O P O P O O O P O O O O Ba O Ba O P O O P O O O P O O", "tags": "0010100110000100011111110000010100001110001101101101011001100100011011102112212211121121212121122212121112211112112122112222112222121221121212211111111111111111111111111", "positions_angstrom": [[4.132, 8.754, 5.79], [2.688, 8.373, 5.089], [9.772, 9.245, 12.144], [7.721, 10.191, 6.152], [10.473, 8.106, 11.306], [3.812, 10.216, 6.398], [1.936, 1.716, 5.909], [3.99, 3.063, 9.961], [5.83, 8.544, 10.469], [5.612, 3.394, 6.502], [0.353, 2.418, 7.999], [10.269, 0.332, 6.505], [8.254, 7.881, 8.326], [9.449, 2.62, 10.19], [8.756, 3.938, 7.761], [3.432, 5.638, 8.209], [9.342, 2.672, 8.592], [2.054, 1.516, 10.652], [4.252, 10.646, 16.208], [6.396, 3.12, 10.697], [4.961, 7.106, 10.561], [5.403, 5.556, 10.061], [8.073, 1.872, 12.219], [1.141, 6.537, 9.638], [0.407, 1.832, 6.46], [3.043, 1.366, 8.178], [9.001, 9.326, 8.309], [4.945, 4.82, 6.079], [0.233, 7.231, 5.41], [2.332, 0.336, 12.907], [9.237, 6.753, 5.849], [3.588, 7.567, 9.834], [8.638, 3.799, 6.134], [2.546, 6.866, 8.834], [3.883, 5.871, 6.654], [1.753, 7.31, 5.936], [1.801, 9.5, 13.584], [6.761, 1.645, 11.295], [4.239, 0.201, 10.001], [9.83, 2.774, 5.633], [2.514, 5.866, 5.758], [5.71, 3.415, 8.107], [0.26, 2.086, 12.462], [1.908, 1.8, 12.255], [7.04, 8.724, 5.932], [10.013, 5.486, 11.387], [3.462, 3.153, 18.832], [8.46, 1.379, 8.114], [5.369, 3.882, 9.668], [9.646, 10.575, 11.259], [4.424, 7.41, 6.679], [10.165, 6.729, 10.441], [5.634, 8.903, 5.128], [3.971, 7.548, 13.492], [9.519, 1.682, 11.51], [9.16, 6.843, 7.472], [8.917, 5.226, 5.421], [3.365, 1.565, 9.722], [8.655, 7.209, 9.771], [3.354, 1.25, 6.61], [6.888, 8.104, 7.454], [0.209, 9.466, 13.473], [7.098, 3.296, 5.837], [4.581, 2.198, 6.098], [8.854, 0.055, 7.264], [5.705, 0.596, 12.051], [6.898, 0.539, 10.042], [1.863, 7.658, 7.556], [4.223, 6.428, 14.601], [4.707, 7.059, 12.165], [5.625, 10.175, 10.63], [8.114, 7.74, 5.186], [9.228, 2.064, 24.932], [8.391, 5.215, 17.531], [0.139, 5.838, 21.319], [6.418, 2.061, 24.982], [9.228, 5.566, 24.929], [3.33, 9.064, 21.263], [1.488, 3.812, 23.17], [3.984, 9.062, 24.933], [6.296, 8.209, 17.503], [2.719, 5.694, 21.337], [8.804, 10.916, 20.504], [10.523, 10.81, 24.558], [1.164, 2.496, 17.9], [3.456, 3.826, 20.833], [3.979, 2.068, 24.928], [8.026, 5.304, 21.326], [7.856, 2.063, 23.459], [2.631, 1.877, 21.318], [4.02, 7.312, 22.973], [10.516, 10.55, 19.575], [9.234, 9.064, 24.932], [6.563, 5.548, 16.776], [5.085, 5.18, 20.642], [3.976, 5.566, 24.933], [6.418, 5.562, 24.983], [4.013, 3.819, 22.973], [5.593, 6.998, 16.005], [5.273, 7.313, 24.558], [4.408, 1.349, 17.799], [2.607, 5.564, 23.457], [6.538, 3.785, 20.874], [9.148, 7.177, 20.748], [4.132, 7.22, 20.734], [6.739, 3.813, 23.169], [10.525, 7.313, 24.554], [8.6, 9.373, 15.34], [8.417, 3.215, 16.95], [5.044, 2.484, 20.917], [1.379, 3.841, 20.224], [9.265, 3.812, 22.975], [1.311, 5.968, 19.531], [1.234, 1.652, 19.735], [7.855, 5.563, 23.458], [4.075, 10.884, 20.743], [9.268, 10.811, 22.974], [1.169, 5.563, 24.98], [7.868, 9.432, 18.995], [9.866, 4.033, 20.946], [1.168, 2.062, 24.986], [6.425, 9.064, 24.984], [6.742, 10.812, 23.166], [5.268, 3.813, 24.556], [2.206, 9.617, 15.224], [2.868, 0.554, 19.079], [6.744, 7.314, 23.172], [5.276, 10.811, 24.557], [1.492, 10.813, 23.17], [4.018, 10.81, 22.975], [8.424, 9.031, 21.372], [9.268, 7.314, 22.972], [9.16, 7.082, 16.901], [2.611, 9.064, 23.458], [2.604, 2.063, 23.459], [7.764, 2.182, 21.338], [10.192, 2.035, 20.962], [1.494, 7.315, 23.164], [2.959, 7.042, 19.231], [10.519, 3.812, 24.559], [5.356, 10.939, 19.278], [7.86, 9.063, 23.46], [1.175, 9.061, 24.981], [0.079, 7.554, 19.442], [3.703, 9.357, 15.638], [6.825, 7.728, 14.584], [8.202, 8.353, 14.348], [7.179, 3.728, 18.951], [8.261, 1.457, 18.739], [0.853, 7.083, 15.608], [7.529, 2.52, 17.962], [2.611, 3.058, 12.848], [3.2, 2.846, 16.51], [5.799, 8.174, 19.971], [8.316, 8.816, 12.857], [10.383, 9.385, 17.29], [1.963, 4.886, 17.728], [0.984, 4.856, 13.226], [9.68, 4.915, 19.099], [9.967, 6.574, 15.676], [3.839, 8.201, 16.583], [7.754, 6.928, 19.137], [6.915, 8.251, 18.888], [6.213, 2.09, 17.326], [9.714, 5.07, 15.774], [4.464, 8.993, 14.304], [2.382, 3.436, 17.632], [9.185, 7.075, 14.363], [2.462, 8.069, 13.115]]}, "run_times": ["melt and quench of 2 cells with the learned potential PET-MAD, 64 runs (169 atoms): 2,009 to 7,471 s each on 4 vCPUs (AMD EPYC, Intel Xeon).", "r²SCAN relaxation, 128 runs (169 atoms): 152 to 1,384 s each on 16 vCPUs (AMD EPYC, Intel Xeon).", "HSE06 single point, 4 runs (169 atoms): 619 to 763 s each on 16 vCPUs (AMD EPYC)."]}